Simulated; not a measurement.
{"formula": "Pb4Zr3TiO12", "space_group": "P1", "property": "refractive index and optical absorption", "method": {"name": "r²SCAN by independent particles, moved to HSE06's gap, without excitons, local fields, phonons or spin–orbit coupling", "program": "dft", "known_error": "In our tests on 54 crystals with direct gaps over 1.2 eV, it missed the refractive index measured below the gap by 3% on average, while Abbe numbers were about a quarter too high, and absorption near the edge was often only half the measured."}, "notes": ["The onsets share the error of HSE06's gap. In our tests on 25 oxides of early transition metals to which it gave 2 to 4 eV, HSE06 missed the measured gap, mostly an edge of absorption, by 0.4 eV on average, and was usually too wide.", "Coordinates of k are in the reciprocal axes of the conventional cell.", "The remaining notes are on the crystal's structure and ground state.", "In a wide-gap oxide of Ti, V, Nb, Ta, Mo or W, the gap in r²SCAN is typically 0 to 15% below the measured edge of absorption, by our tests.", "With spin–orbit coupling a gap in r²SCAN is usually too narrow, so it needn't be nearer the real one than the gap without."], "caution": "Some of these results are doubtful; see the notes after them.", "structure": {"cell": {"a": 5.81, "b": 5.876, "c": 10.075, "alpha": 73.4, "beta": 90.15, "gamma": 60.12}, "sites": [["Pb", "1a", 0, 0, 0], ["Pb", "1a", 0.2376, 0.5019, 0.7444], ["Pb", "1a", 0.4798, 0.0087, 0.476], ["Pb", "1a", 0.7277, 0.5178, 0.2364], ["Zr", "1a", 0.1369, 0.6946, 0.3721], ["Zr", "1a", 0.6442, 0.6903, 0.8777], ["Zr", "1a", 0.892, 0.1885, 0.6255], ["Ti", "1a", 0.3901, 0.1994, 0.1219], ["O", "1a", 0.0122, 0.8871, 0.5159], ["O", "1a", 0.0321, 0.3847, 0.0228], ["O", "1a", 0.0361, 0.3901, 0.4848], ["O", "1a", 0.2971, 0.8864, 0.7402], ["O", "1a", 0.3059, 0.9024, 0.2602], ["O", "1a", 0.3111, 0.3876, 0.2541], ["O", "1a", 0.5038, 0.9061, 0.0148], ["O", "1a", 0.5144, 0.39, 0.5116], ["O", "1a", 0.5263, 0.3901, -0.0004], ["O", "1a", 0.7748, 0.9036, 0.2382], ["O", "1a", 0.8227, 0.8853, 0.7706], ["O", "1a", 0.82, 0.3858, 0.7708]], "relaxed_in": "r²SCAN", "starting_structure": "a calculated one from the Materials Project"}, "values": {"refractive_index_at_long_wavelengths": 2.34, "electronic_permittivity": 5.46, "refractive_index_at_589_nm": 2.42, "refractive_index_at_589_nm_by_polarisation": {"nearly perpendicular to the ac plane": 2.38, "at 3° from c": 2.44, "at 6° from a": 2.44}, "birefringence_at_long_wavelengths": 0.049, "birefringence_at_589_nm": 0.059, "abbe_number": 22, "onset_of_direct_absorption_at_1_per_μm_eV": 4.06, "onset_above_band_gap_eV": 0.09, "onset_of_direct_absorption_at_10_per_μm_eV": 4.45, "direct_absorption_at_589_nm_per_μm": 0, "efficiency_of_an_ideal_solar_cell_0.5_μm_thick_by_direct_absorption_percent": 0.0}, "ground_state": {"method": "r²SCAN", "program": "dft", "energy_above_hull_meV_per_atom": 35, "magnetic_order": "none"}, "notes_on_the_results": {"notes": ["Every transition is moved up by 0.70 eV, which makes the least direct gap 4.01 eV, as in HSE06. The band gap in HSE06 is 3.97 eV, and without phonons nothing is absorbed between the two.", "The transition across r²SCAN's least direct gap, at the zone-boundary point k = (0, 0.5, 0), is allowed: its Kane energy 2|p|²/m is 1.11 eV, as a mean over polarisations.", "The polarisations' onsets lie close together: their spread, from where one reaches 1 per μm to where all do, is 0.06 eV.", "Up to 11 eV, the mean ε₂, smoothed, has a peak of 9.6 at 6.6 eV.", "Spin–orbit coupling, which is left out, narrows the band gap by 0.27 eV, and may move the onsets by as much."]}, "run_times": {"this_property": ["HSE06 single point with band energies (20 atoms, 24 k-points, bands at 7 k-points): 51 s on 16 vCPUs (AMD EPYC).", "r²SCAN single point with independent-particle optics, 2 runs (20 atoms, 75 k-points): 25 s (1 k-point for the optics, 52 empty bands) and 5.9 min (81 empty bands) on 16 vCPUs (AMD EPYC).", "Together these used 1.9 vCPU-hours."]}}